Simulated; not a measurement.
{"property": "binding energies and charge levels of a defect pair", "host": "wurtzite ZnO", "formula": "ZnO", "space_group": "P6_3mc", "defect": "In on a site of Zn next to Si on a site of Zn", "symbol": "In_Zn–Si_Zn", "method": "The defects' values and the gaps are calculated by DFT, and not measured. The main ones are the hybrid HSE06's, with PBE0's and r²SCAN's beside them where those were obtained. The program is the DFT code, a plane-wave PAW code, at 420 eV, with one mean-value k-point in each supercell. In every functional the cell is held at r²SCAN's lattice, and the host's sites and the distances between them are r²SCAN's. At each charge r²SCAN relaxed many starts in the small cell (sites, bonds made or broken, spins and random moves), and the best of those in the main cell. HSE06 then relaxed the best few at the charges that might be stable, with further starts where a carrier might settle on one atom. PBE0, whose gap is wider, relaxed HSE06's lowest states again. Charged cells have Kumagai and Oba's correction (Phys. Rev. B 89, 195205), by our own code, with the static permittivity. Band edges are the perfect crystal's in the same functional, a hybrid's from a coarse mesh plus r²SCAN's change to a fine one, and they aren't shifted to the measured gap. As a check of the size, r²SCAN's lowest structures were relaxed again in the large cell. There is no spin–orbit coupling, dispersion term or vibrational energy. Each run's spin is collinear and fixed. Open shells with no net spin were tried only on dangling bonds in a covalent crystal, or where some moments had turned over by themselves. Holes on separate anions were mostly tried only with parallel spins, so their net spin is undecided.", "known_error": "Against 60 measured levels of pairs, most of them in Si and none a deep one in an oxide, this method's HSE06 missed by 0.09 eV on average and by at most 0.42, so close levels or spins may be in the wrong order, and 14 of the 60 came out metastable or at or beyond a band's edge. Against 18 measured binding energies HSE06 missed by 0.21 eV on average and by at most 0.74, nearly always binding too strongly. Other functionals' values weren't checked against measurements. Levels in wide-gap oxides and nitrides are probably less sure, since they move with the share of exact exchange. The large cell moved about 95% of r²SCAN's levels and bindings by 0.09 eV or less, though it tends to move a layered host's further. Searching 61 defects again, with three times the random moves, found a lower state in HSE06 for 5 of them, by 0.2 to 0.5 eV, and at 7 of 183 stable charges.", "definitions": "The two parts are nearest neighbours of their kinds of site, and an interstitial lies beside its partner or on an atom beside it. A binding energy is the separate parts' energy less the pair's, so it's positive where they attract. At a fixed charge the parts share it in the cheapest way that their counted states allow, which may leave a hole (h⁺) or an electron (e⁻) to the crystal. At a given Fermi level each has its own stable charge, and electrons come and go at that level. A neutral defect is the lowest of its neutral state and its charged ones with their carriers given to the crystal, at the band's edge or self-trapped. Each charge has the lowest sites, shape and spin that were found for it, so a level may join states on unlike sites. Levels are thermodynamic. Stable charges, structures and unlabelled values are HSE06's. A level at or just beyond an edge is of a localised state, and may lie inside the real gap, above all where HSE06's is too narrow. Another functional's values are for the same charges, from its own valence band, and may lie outside its own gap. They're left out where no such state was obtained in it, or its lowest isn't counted. A state isn't counted if a carrier has over 30% of its weight spread on the far half of the atoms, so shallow, hydrogen-like levels are missing, and such a donor or acceptor shows as charged across the gap. Nor is one in which the host breaks down at an extreme charge, by joining its anions with more holes than the parts bring or by further atoms leaving their sites, though most that have a milder charge's shape do count, as do most pairs with v_O at +2. Such states weren't searched in full. A state's energy is its cell's less the perfect cell's, with its electrons exchanged at the valence band's top and no reservoir for its atoms. Its nearest atoms are in Å from its middle. An atom's moment is the spin in its share of the cell, which can be a neighbour's dangling bond's. A small v is a vacancy.", "notes_with_values_in_HSE06_unless_they_name_another_method": [], "band_gap_eV": {"HSE06": 2.53, "PBE0": 3.21, "r2SCAN": 1.24}, "binding_energies": {"at_fixed_charge": [{"reaction": "In_Zn(+1) + Si_Zn(+2) → In_Zn–Si_Zn(+3)", "binding_eV": {"HSE06": -0.94, "PBE0": -0.94, "r2SCAN": -0.9, "r2SCAN_in_the_large_cell": -0.91}}], "by_fermi_level_in_HSE06": [{"fermi_level": "the valence band's top", "reaction": "In_Zn(+1) + Si_Zn(+2) → In_Zn–Si_Zn(+3)", "binding_eV": {"HSE06": -0.94}}, {"fermi_level": "mid-gap", "reaction": "In_Zn(+1) + Si_Zn(+2) → In_Zn–Si_Zn(+3)", "binding_eV": {"HSE06": -0.94}}, {"fermi_level": "the conduction band's bottom", "reaction": "In_Zn(+1) + Si_Zn(+2) → In_Zn–Si_Zn(+3)", "binding_eV": {"HSE06": -0.94}}], "between_neutral_defects_in_HSE06": {"binding_eV": {"HSE06": -0.94}, "with_their_carriers_in_the_crystal": ["In_Zn–Si_Zn(+3)", "In_Zn(+1)", "Si_Zn(+2)"]}, "further_apart_in_r2SCAN": {"charge": 3, "about": "Some pairings beyond nearest neighbours, on the nearest pair's kinds of site, each relaxed once at its spin, with no search. A negative energy means that it's bound more strongly.", "pairings": [{"sites_apart_Å": 4.56, "energy_above_the_nearest_pair_eV": {"r2SCAN": -0.27}}, {"sites_apart_Å": 4.56, "energy_above_the_nearest_pair_eV": {"r2SCAN": -0.25}}, {"sites_apart_Å": 4.56, "energy_above_the_nearest_pair_eV": {"r2SCAN": -0.24}}, {"sites_apart_Å": 4.56, "energy_above_the_nearest_pair_eV": {"r2SCAN": -0.23}}]}}, "stable_charges_in_HSE06": [3], "charge_transition_levels": [], "parts_alone": {"In_Zn": {"stable_charges_in_HSE06": [1], "charge_transition_levels": []}, "Si_Zn": {"stable_charges_in_HSE06": [2], "charge_transition_levels": []}}, "states": [{"method": "HSE06", "charge": 3, "stable_for_fermi_levels_eV": [0.0, 2.53], "net_spin_μB": 0, "structure": "One In lies on a 4-fold site of Zn, with 4 O at 2.02 to 2.14 Å. One Si lies on a 4-fold site of Zn, with 4 O at 1.65 to 1.67 Å. Those two atoms are 3.28 Å apart.", "energy_eV": {"HSE06": 392.206}, "of_which_Kumagai_Oba_correction_eV": 1.796, "nearest_atoms": ["In 1.64 0.00 -0.03", "Si -1.64 0.00 0.03", "O -2.98 -0.79 -0.50", "O -1.60 1.56 -0.51", "O -1.60 -0.01 1.69", "O -0.28 -0.80 -0.52", "O 3.29 -1.00 -0.64", "O 1.61 1.94 -0.64", "O 1.61 -0.01 2.02"]}], "search": {"charges_tried": [1, 2, 3], "r2SCAN_relaxations_in_the_small_cell": 157, "r2SCAN_relaxations_in_the_main_cell": 7, "HSE06_relaxations": 1}, "host_crystal": {"lattice": "relaxed in r²SCAN", "primitive_cell_Å": ["3.2351 0.0000 0.0000", "-1.6176 2.8017 0.0000", "0.0000 0.0000 5.2112"], "atoms_Å": ["Zn 0.0000 1.8678 5.2096", "Zn 1.6176 0.9339 2.6040", "O 0.0000 1.8678 1.9767", "O 1.6176 0.9339 4.5823"], "static_permittivity_in_r2SCAN_xx_yy_zz": [8.8, 8.8, 9.7], "supercells": {"small": {"atoms": 72, "nearest_image_Å": 10}, "main": {"atoms": 140, "nearest_image_Å": 12.4, "matrix": [[2, 4, -1], [1, -3, -1], [-4, -3, -1]], "k_point": [0.23, -0.23, 0.25]}, "large": {"atoms": 280, "nearest_image_Å": 16}}}, "run_times": ["search of many r²SCAN relaxations, four at a time, in the small cell, 7 runs (72 atoms): 511 to 931 s each on 16 vCPUs (AMD EPYC).", "r²SCAN relaxation, in the main cell, 12 runs: 40 to 119 s each on 8 vCPUs (AMD EPYC, Intel Xeon).", "HSE06 band edges, in the primitive cell (4 atoms): 8 s on 32 vCPUs (AMD EPYC).", "r²SCAN band edges, in the primitive cell, 2 runs (4 atoms): 5 to 10 s each on 32 vCPUs (AMD EPYC).", "HSE06 relaxation, in the main cell, 2 runs: 5 to 6 s each on one H100.", "r²SCAN relaxation, in the large cell: 57 s on 32 vCPUs (AMD EPYC).", "r²SCAN relaxation, in the large cell: 6 s on one H100.", "PBE0 relaxation, in the main cell, 2 runs: 5 s each on one H100.", "PBE0 band edges, in the primitive cell (4 atoms): 7 s on 32 vCPUs (AMD EPYC)."]}